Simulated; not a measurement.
{"material": "ZrO2 with Al on 6.25% of the cation sites and Ta on 6.25% of the cation sites, as a (001) film at 0% biaxial strain", "wanted": "its permittivity, stiffness and piezoelectric constants", "series": ["Fluorite oxides with 2 Al on cation sites and 2 Ta on cation sites, in a cell of 32 formula units, as a (001) film at 0% strain: the host changes", "ZrO2 with 2 X on cation sites and 2 Ta on cation sites, in a cell of 32 formula units, as a (001) film at 0% strain: the element X changes", "ZrO2 with 2 Al on cation sites and 2 Ta on cation sites, in a cell of 32 formula units, as a (001) film: the strain changes"], "method": "Plane-wave PAW DFT in our DFT code, at 0 K, in a neutral periodic cell of 32 formula units, Zr28Al2Ta2O64, with a smooth cutoff centred at 570 eV (510 in HSE06). Structures were searched with the learned potential PET-MAD, and relaxed on the forces of r²SCAN+rVV10. The cations are in one fixed quasi-random arrangement. The search for the tetragonal phase leans against forms in which Hf and Zr lose their eighth bond, so such a form can lie lower. The film is a bulk cell with no surfaces, whose plane is held at this strain from the same composition's stress-free polar phase (positive is tensile). It can stretch and shear out of that plane. The other phases are clamped to that plane, each in the lowest of the orientations that fit it best. One that wasn't found may last in an orientation that fits less well. Values in r²SCAN, PBEsol and LDA are each relaxed again in that functional, on its own lattice. Gaps are between the last filled and the first empty level on four k-points that include Γ, after a search for lower electronic states, and HSE06's are on the r²SCAN+rVV10 structures. Optical permittivities and Born charges are by perturbation theory, on k-points that our DFT code refines. The ions' harmonic response, the stiffness and the Berry phases are by finite differences on the k-point (¼, ¼, ¼).", "definitions": "Permittivities are relative and at fixed strain, stiffnesses are at fixed field, and piezoelectric constants are the proper ones. All are those of one domain, with no part from moving walls, hopping defects or a change of phase. Axes 1, 2 and 3 are x, y and z, which lie along or near each cell's a, b and c. In the polar phase a is the long axis, and c points along the polarisation as counted from the fluorite structure. The tetragonal phase has a cell like the fluorite's, and its fourfold axis is that of its largest shift, which is usually a. d33f is along the normal of the film, with the plane across it clamped. A mean is a third of the trace. Stiffnesses are the slopes of the stress in the strained state, and C13 is that of σ3. The effective polar frequency is that at which one vibration with all the Born charges' strength would give the ions' part of the permittivity. The shifts are means along axis 3, for a field or a strain along it, and linearity is tested only there. Coordinations are Hoppe's effective ones.", "known_errors": ["Mean errors of r²SCAN+rVV10 against measurements at room temperature, with marks that were set beforehand: monoclinic and polar fluorites' static permittivity, 17% on 4 values (mark 25%); bulk yttria-stabilised zirconia's static permittivity, 21% on 4 values (mark 20%) and 44% on 1 change with doping, which misses; doped tetragonal and cubic films' static permittivity, 41% on 6 values (mark 25%), which misses; yttria-stabilised zirconia's optical permittivity, 9% on 1 value (mark 10%).", "For HfO2 and its alloys alone, the sizes were off by these amounts: static permittivity −31 to +145% (8 values).", "For ZrO2 and its alloys alone, the sizes were off by these amounts: static permittivity −11 to +27% (6 values); optical permittivity +9% (1 value).", "Laboratories differ by up to about half on these permittivities. Stiffnesses, piezoelectric constants, strained films and uncompensated vacancies weren't checked against measurements.", "Against denser k-meshes, in one or two doped cells, the semilocal permittivities, stiffnesses and e33 moved by 0.2% at most, and the shears' e by under 2%, but the one k-point splits tetragonal HfO2's two equal principal values by up to 6%.", "In 16 polar cells VASP, along our DFT code's patterns of shifts, differed on average by 2.9% in the ions' part of ε33, 3.7% in e33 and 0.6% in C33.", "In 3 doped hafnias, the standard deviation between two or three quasi-random arrangements was 0 to 2% in the monoclinic phase's mean static permittivity, 1 to 5% in the polar one's, 18 to 39% in the tetragonal one's and 7 to 43% in e33.", "In 5 doped zirconias, the standard deviation between two or three quasi-random arrangements was 0 to 1% in the monoclinic phase's mean static permittivity, 1 to 10% in the polar one's, 2 to 7% in the tetragonal one's and 3 to 32% in e33."], "doubts": ["Some of these results are doubtful; see the notes after them."], "phases": {"polar orthorhombic (Pca2₁)": {"mean_static_permittivity": {"r²SCAN+rVV10": 25.9, "r²SCAN": 27.3, "PBEsol": 26.9, "LDA": 25.0}, "static_permittivity_normal_to_the_film": {"r²SCAN+rVV10": 29.4, "r²SCAN": 31.2, "PBEsol": 29.7, "LDA": 27.4}, "static_permittivity_11_22_33": {"r²SCAN+rVV10": [20.6, 27.7, 29.4], "r²SCAN": [21.0, 29.6, 31.2], "PBEsol": [21.8, 29.3, 29.7], "LDA": [20.6, 26.9, 27.4]}, "mean_optical_permittivity": {"r²SCAN+rVV10": 5.0, "r²SCAN": 4.97, "PBEsol": 5.46, "LDA": 5.45}, "e33_C_per_m2": {"r²SCAN+rVV10": -1.79, "r²SCAN": -1.73, "PBEsol": -1.67, "LDA": -1.84}, "e31_C_per_m2": {"r²SCAN+rVV10": -2.45, "r²SCAN": -2.94, "PBEsol": -2.23, "LDA": -1.7}, "e32_C_per_m2": {"r²SCAN+rVV10": -2.18, "r²SCAN": -2.28, "PBEsol": -2.01, "LDA": -1.9}, "e15_C_per_m2": {"r²SCAN+rVV10": -0.36, "r²SCAN": -0.47, "PBEsol": -0.36, "LDA": -0.24}, "e24_C_per_m2": {"r²SCAN+rVV10": 0.82, "r²SCAN": 0.83, "PBEsol": 0.86, "LDA": 0.87}, "d33f_pm_per_V": {"r²SCAN+rVV10": -4.76, "r²SCAN": -4.68, "PBEsol": -4.62, "LDA": -4.89}, "C11_C22_C33_GPa": {"r²SCAN+rVV10": [323, 377, 382], "r²SCAN": [284, 372, 382], "PBEsol": [320, 366, 369], "LDA": [369, 386, 382]}, "C23_C13_C12_GPa": {"r²SCAN+rVV10": [128, 95, 121], "r²SCAN": [127, 82, 104], "PBEsol": [126, 98, 123], "LDA": [134, 118, 147]}, "C44_C55_C66_GPa": {"r²SCAN+rVV10": [83, 71, 112], "r²SCAN": [81, 58, 104], "PBEsol": [78, 69, 108], "LDA": [82, 80, 119]}, "gap_eV": {"r²SCAN+rVV10": 4.15, "r²SCAN": 4.15, "PBEsol": 3.66, "LDA": 3.67, "HSE06": 5.28}, "lattice_constants_A": {"r²SCAN+rVV10": [5.273, 5.019, 5.057], "r²SCAN": [5.295, 5.03, 5.071], "PBEsol": [5.257, 5.012, 5.046], "LDA": [5.208, 4.977, 5.006]}, "what_explains_them_in_r²SCAN+rVV10": {"angles_deg": [90.7, 89.0, 90.0], "volume_per_cation_site_A3": 33.45, "density_g_per_cm3": 6.196, "by_element": {"Al": {"coordination": 5.7, "bond_A": 1.96, "bader_charge_e": 2.6, "mean_born_charge_e": 3.46, "shift_against_O_pm_per_MV_per_cm": 0.47, "shift_against_O_pm_per_percent_of_strain": -0.41}, "Zr": {"coordination": 6.6, "bond_A": 2.137, "bader_charge_e": 2.69, "mean_born_charge_e": 5.35, "shift_against_O_pm_per_MV_per_cm": 1.05, "shift_against_O_pm_per_percent_of_strain": -1.32}, "Ta": {"coordination": 6.5, "bond_A": 2.036, "bader_charge_e": 3.04, "mean_born_charge_e": 6.24, "shift_against_O_pm_per_MV_per_cm": 0.78, "shift_against_O_pm_per_percent_of_strain": -0.76}, "O": {"coordination": 3.3, "bond_A": 2.115, "bader_charge_e": -1.35, "mean_born_charge_e": -2.65}}, "mean_stress_in_the_plane_GPa": 0.0, "anions'_mean_polar_shift_A": 0.249, "effective_polar_frequency_per_cm": 300, "ions'_part_of_the_permittivity_33": {"linear": 24.4, "between fields of ±1 MV/cm": 24.5}, "with_the_ions_clamped": {"e33_C_per_m2": 0.61, "C33_GPa": 438}, "ions'_part_of_e33_C_per_m2": {"linear": -2.4, "between strains of ±0.5%": -2.4}}}, "tetragonal (P4₂/nmc)": {"orientation": "It has its fourfold axis in the film's plane.", "mean_static_permittivity": {"r²SCAN+rVV10": 38.4, "r²SCAN": 38.3, "PBEsol": 42.3, "LDA": 37.3}, "static_permittivity_normal_to_the_film": {"r²SCAN+rVV10": 47.6, "r²SCAN": 47.9, "PBEsol": 51.6, "LDA": 45.7}, "static_permittivity's_principal_values": {"r²SCAN+rVV10": [18.4, 44.7, 52.2], "r²SCAN": [18.4, 44.4, 52.0], "PBEsol": [19.8, 46.6, 60.4], "LDA": [19.5, 44.8, 47.6]}, "mean_optical_permittivity": {"r²SCAN+rVV10": 4.98, "r²SCAN": 4.94, "PBEsol": 5.43, "LDA": 5.43}, "gap_eV": {"r²SCAN+rVV10": 4.35, "r²SCAN": 4.38, "PBEsol": 3.83, "LDA": 3.76, "HSE06": 5.49}, "lattice_constants_A": {"r²SCAN+rVV10": [5.273, 5.019, 5.067], "r²SCAN": [5.295, 5.03, 5.081], "PBEsol": [5.257, 5.012, 5.058], "LDA": [5.208, 4.977, 5.014]}, "share_of_Hf_and_Zr_with_eight_bonds_of_those_that_vacancies_allow": {"r²SCAN+rVV10": 0.75, "r²SCAN": 0.68, "PBEsol": 0.71, "LDA": 0.79}, "what_explains_them_in_r²SCAN+rVV10": {"angles_deg": [90.4, 87.8, 90.0], "volume_per_cation_site_A3": 33.5, "density_g_per_cm3": 6.186, "by_element": {"Al": {"coordination": 4.0, "bond_A": 1.807, "bader_charge_e": 2.59, "mean_born_charge_e": 3.27, "shift_against_O_pm_per_MV_per_cm": 1.22}, "Zr": {"coordination": 6.3, "bond_A": 2.131, "bader_charge_e": 2.69, "mean_born_charge_e": 5.38, "shift_against_O_pm_per_MV_per_cm": 1.83}, "Ta": {"coordination": 6.0, "bond_A": 2.006, "bader_charge_e": 3.04, "mean_born_charge_e": 6.34, "shift_against_O_pm_per_MV_per_cm": 1.36}, "O": {"coordination": 3.0, "bond_A": 2.094, "bader_charge_e": -1.35, "mean_born_charge_e": -2.65}}, "mean_stress_in_the_plane_GPa": -0.7, "anions'_mean_tetragonal_shift_along_a_b_c_A": [0.34, 0.02, 0.04], "effective_polar_frequency_per_cm": 237, "ions'_part_of_the_permittivity_33": {"linear": 42.5, "between fields of ±1 MV/cm": 42.7}}}, "monoclinic (P2₁/c)": {"orientation": "It has its long axis (when stress-free) along the film's normal and its twofold axis in the film's plane.", "mean_static_permittivity": {"r²SCAN+rVV10": 20.5, "r²SCAN": 20.9, "PBEsol": 21.3, "LDA": 20.1}, "static_permittivity_normal_to_the_film": {"r²SCAN+rVV10": 16.9, "r²SCAN": 17.2, "PBEsol": 17.5, "LDA": 16.5}, "static_permittivity's_principal_values": {"r²SCAN+rVV10": [16.7, 22.3, 22.4], "r²SCAN": [17.0, 22.5, 23.1], "PBEsol": [17.3, 23.2, 23.3], "LDA": [16.4, 21.6, 22.2]}, "mean_optical_permittivity": {"r²SCAN+rVV10": 4.89, "r²SCAN": 4.86, "PBEsol": 5.31, "LDA": 5.3}, "gap_eV": {"r²SCAN+rVV10": 4.01, "r²SCAN": 4.01, "PBEsol": 3.47, "LDA": 3.48, "HSE06": 5.1}, "lattice_constants_A": {"r²SCAN+rVV10": [5.273, 5.019, 5.25], "r²SCAN": [5.295, 5.03, 5.281], "PBEsol": [5.257, 5.012, 5.26], "LDA": [5.208, 4.977, 5.205]}, "what_explains_them_in_r²SCAN+rVV10": {"angles_deg": [98.3, 89.6, 90.0], "volume_per_cation_site_A3": 34.37, "density_g_per_cm3": 6.03, "by_element": {"Al": {"coordination": 5.3, "bond_A": 1.949, "bader_charge_e": 2.6, "mean_born_charge_e": 3.52, "shift_against_O_pm_per_MV_per_cm": 0.72}, "Zr": {"coordination": 6.6, "bond_A": 2.138, "bader_charge_e": 2.68, "mean_born_charge_e": 5.28, "shift_against_O_pm_per_MV_per_cm": 0.47}, "Ta": {"coordination": 6.6, "bond_A": 2.042, "bader_charge_e": 3.04, "mean_born_charge_e": 6.3, "shift_against_O_pm_per_MV_per_cm": 0.4}, "O": {"coordination": 3.3, "bond_A": 2.119, "bader_charge_e": -1.35, "mean_born_charge_e": -2.62}}, "mean_stress_in_the_plane_GPa": 1.2, "effective_polar_frequency_per_cm": 343, "ions'_part_of_the_permittivity_33": {"linear": 12.2, "between fields of ±1 MV/cm": 12.2}}}}, "r²SCAN+rVV10_structure_of_the_polar_phase": {"cell_A": [[10.545, 0.0, 0.0], [0.0, 10.038, 0.0], [0.17, -0.131, 10.111]], "fractional_positions": {"Al": "0.9684 0.0032 0.9856; 0.4650 0.5058 0.4862", "Zr": "0.9821 0.9887 0.5051; 0.0157 0.7651 0.7599; 0.0155 0.7646 0.2477; 0.9867 0.4901 0.0006; 0.9916 0.4948 0.4986; 0.0164 0.2544 0.7482; 0.0150 0.2502 0.2441; 0.7621 0.9895 0.7535; 0.7701 0.9926 0.2468; 0.7393 0.7571 0.9998; 0.7323 0.7501 0.4999; 0.7676 0.4934 0.2552; 0.7326 0.2562 0.0066; 0.7392 0.2578 0.5003; 0.4916 0.9953 0.9953; 0.4863 0.9913 0.5040; 0.5120 0.7483 0.7421; 0.5159 0.7584 0.2503; 0.4838 0.4900 0.0061; 0.5160 0.2643 0.7484; 0.2648 0.9896 0.7568; 0.2683 0.9902 0.2475; 0.2381 0.7574 0.0001; 0.2335 0.7585 0.5020; 0.2705 0.4907 0.7472; 0.2628 0.4914 0.2525; 0.2309 0.2483 0.9979; 0.2388 0.2553 0.4969", "Ta": "0.7710 0.4887 0.7524; 0.5158 0.2682 0.2628", "O": "0.8632 0.8615 0.8772; 0.8829 0.8528 0.6272; 0.8630 0.8568 0.3741; 0.9008 0.8713 0.1193; 0.9292 0.5899 0.8219; 0.8147 0.5861 0.5816; 0.9310 0.5958 0.3273; 0.8192 0.5928 0.0771; 0.8585 0.3592 0.8717; 0.8966 0.3631 0.6266; 0.8638 0.3599 0.3757; 0.8853 0.3559 0.1239; 0.9312 0.0917 0.8257; 0.8169 0.0940 0.5806; 0.9268 0.0957 0.3315; 0.8207 0.0924 0.0683; 0.6138 0.8810 0.8707; 0.6337 0.8873 0.6221; 0.6153 0.8995 0.3717; 0.6442 0.8927 0.1211; 0.6869 0.6472 0.8150; 0.5632 0.6424 0.5644; 0.6832 0.6618 0.3192; 0.5705 0.6564 0.0706; 0.6192 0.3988 0.8807; 0.6611 0.3793 0.6442; 0.5996 0.3969 0.3927; 0.6319 0.3926 0.1383; 0.6743 0.1509 0.8371; 0.5713 0.1567 0.5738; 0.6798 0.1716 0.3147; 0.5643 0.1619 0.0879; 0.3649 0.8567 0.8743; 0.3842 0.8557 0.6251; 0.3661 0.8625 0.3745; 0.3986 0.8600 0.1222; 0.4314 0.5916 0.8299; 0.3199 0.5928 0.5679; 0.4314 0.5932 0.3248; 0.3173 0.5887 0.0768; 0.3653 0.3545 0.8766; 0.4050 0.3731 0.6200; 0.3672 0.3617 0.3758; 0.3911 0.3491 0.1335; 0.4336 0.0920 0.8197; 0.3190 0.0928 0.5746; 0.4363 0.1089 0.3252; 0.3187 0.0864 0.0668; 0.1058 0.9016 0.8934; 0.1331 0.8950 0.6333; 0.1140 0.8962 0.3806; 0.1550 0.8739 0.1401; 0.1823 0.6621 0.8192; 0.0670 0.6606 0.5775; 0.1789 0.6559 0.3284; 0.0685 0.6533 0.0722; 0.1134 0.3932 0.8717; 0.1450 0.3912 0.6214; 0.1141 0.3899 0.3713; 0.1365 0.3861 0.1219; 0.1840 0.1615 0.8166; 0.0684 0.1578 0.5690; 0.1843 0.1590 0.3174; 0.0641 0.1401 0.0675"}}, "notes_on_the_results": {"doubts": ["In every method the tetragonal cell has distorted with the cell's own period, and only 68 to 79% of the Hf and Zr that could have eight bonds keep them. That can halve its permittivity."]}, "run_times": ["one phase's search with PET-MAD, and its r²SCAN+rVV10 relaxations in our DFT code, 6 runs (96 atoms): 226 to 696 s each on 8 vCPUs (AMD EPYC).", "one phase's r²SCAN+rVV10 relaxations in our DFT code as a clamped film, with starts and steps from PET-MAD, 3 runs (96 atoms): 247 to 406 s each on 8 vCPUs (Intel Xeon).", "r²SCAN+rVV10 relaxations and responses to fields and strains, for 3 phases, in our DFT code (96 atoms): 2,993 s on 16 vCPUs (Intel Xeon).", "the phases relaxed again in r²SCAN, in our DFT code, with steps from PET-MAD (96 atoms): 533 s on 8 vCPUs (Intel Xeon).", "r²SCAN relaxations and responses to fields and strains, for 3 phases, in our DFT code (96 atoms): 2,062 s on 16 vCPUs (Intel Xeon).", "the phases relaxed again in PBEsol, in our DFT code, with steps from PET-MAD (96 atoms): 265 s on 8 vCPUs (Intel Xeon).", "PBEsol relaxations and responses to fields and strains, for 3 phases, in our DFT code (96 atoms): 1,522 s on 16 vCPUs (Intel Xeon).", "the phases relaxed again in LDA, in our DFT code, with steps from PET-MAD (96 atoms): 309 s on 8 vCPUs (Intel Xeon).", "LDA relaxations and responses to fields and strains, for 3 phases, in our DFT code (96 atoms): 3,095 s on 16 vCPUs (Intel Xeon).", "HSE06 single points in our DFT code, with a search for lower electronic states (96 atoms): 1,830 s on 16 vCPUs (Intel Xeon)."]}